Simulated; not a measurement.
{"material": "amorphous SiO₂/largely crystalline HfO₂ with an oxide layer of 50% Na and 50% Nb", "family": "dipole layers between amorphous silica and largely crystalline hafnia", "design": {"dopant": "Na", "codopant": "Nb", "share": 50}, "added_cations_1e14_per_cm2": {"Na": 3.63, "Nb": 3.63}, "method": "Learned potentials made this structure. NEP89 quenched the two films, and PET-MAD relaxed them, and then, with every mass set to 25 u, melted the middle of the stack at 5000 K, held it at 3200 K for 4.5 ps, cooled it to 1400 K in 9 ps and then to 100 K, and relaxed it. r²SCAN at 500 eV (PAW, Γ point, dipole correction) then relaxed it for up to 12 steps, towards 0.12 eV/Å. Atoms tagged 0 stayed where the potentials put them, and those tagged 2 moved as one body. The undoped stacks' and crystalline oxides' values were calculated beforehand in the DFT code, with the same PAW files. A threshold shift is the vacuum step of a blank, which is the same stack with a layer of HfO₂, less this stack's.", "check_against_measurements": "This method missed its check: for six elements, differences between mean shifts were 0.32 V off, where 0.25 was allowed and predicting no change gives 0.44. That supports a large change's direction, and not its size. The other quantities are unchecked. No measured shift was compared for Na. No measured shift was compared for Nb.", "limits": "There is no silicon channel, gate metal or fixed charge, and the layer was put at the interface by hand. The potentials have no explicit long-range electrostatics. PET-MAD's energies favour large dipoles more than r²SCAN's do, so it probably exaggerates differences between layers. The slab's free faces can set its gap. The melt's height is fixed by an assumed volume for each oxide, which the added thickness mostly repeats.", "note": "This is one small glass. Its step scatters from glass to glass by 0.6 to 1.2 V, depending on the layer, so only the mean of many is a prediction. A state's shares are as the DFT code divides it among the atoms, and another division would give other shares.", "zero_of_the_shifts": "The blank only adds HfO₂ to HfO₂, which should shift nothing, yet its vacuum step lies 0.26 ± 0.05 V from that of the stack with no layer, for an unknown cause. So the zero of these shifts is unsure by about that much, and those from the blank were mostly more negative than the measured ones.", "threshold_shift_of_all_cells_V": {"mean": -1.181, "standard_error": 0.086, "cells": 126, "mean_from_the_stack_with_no_layer": -0.92}, "r2SCAN": {"vacuum_step_hafnia_less_silica_eV": 0.96, "slab_gap_eV": 3.241, "highest_filled_state_shares": {"O": 0.95, "Si": 0.0, "Hf": 0.05, "Na": 0.0, "Nb": 0.0}, "lowest_empty_state_shares": {"O": 0.31, "Si": 0.02, "Hf": 0.01, "Na": 0.0, "Nb": 0.66}, "threshold_shift_V": -2.355, "largest_force_left_eV_per_angstrom": 0.056, "dopants": {"Na": {"effective_coordination_number": 4.04, "oxygen_bond_angstrom": 2.345, "share_of_its_oxygens_on_Si": 0.56, "share_of_its_oxygens_on_Hf": 0.31}, "Nb": {"effective_coordination_number": 4.64, "oxygen_bond_angstrom": 1.923, "share_of_its_oxygens_on_Si": 0.58, "share_of_its_oxygens_on_Hf": 0.32}}, "Si_O_Si_bridges": 42, "oxygens_on_one_Si": 12, "O_O_bonds": 0}, "structure_from_the_learned_potentials": {"cell_angstrom": [10.5, 10.5, 29.0], "elements": "O O Si O Si O O O O O Si Si O O O O O O O Si O O Si O O O O O Si O O O O Si O Si O Si O O Si O O O Si O O O Si O Si Si Si Si Si O O O O O O O O O Si Si Si Si O Si O Si O O O Hf O O O O O O O Hf Hf O O O O O Hf Hf O O O O O O Hf Hf O O Hf O Hf O O Hf Hf O Hf Hf O O Hf O Hf O O Hf O O O O O O Hf O Hf O O Hf O O O Hf O Hf Hf O O Hf Hf O Na O Na Na Nb O O O Nb Na O O O O Nb O O Nb O O", "tags": "11101100100001111100010011001010101110101001101101000000001100000111111121221212111222211121221111211111122112211222122221212222112211121122211211111111111111111111", "positions_angstrom": [[9.122, 4.833, 13.708], [10.269, 4.013, 9.356], [1.56, 0.596, 9.384], [2.556, 7.418, 8.687], [10.335, 2.725, 10.349], [3.657, 2.546, 12.26], [2.048, 0.667, 7.86], [3.734, 3.728, 5.926], [1.423, 9.571, 9.828], [0.396, 8.59, 7.642], [4.088, 7.032, 8.336], [5.14, 9.681, 6.807], [4.251, 5.845, 7.249], [0.942, 2.878, 11.53], [6.722, 8.603, 10.181], [3.407, 2.362, 14.776], [0.551, 7.228, 10.08], [2.937, 6.478, 11.599], [7.866, 5.01, 7.537], [4.957, 4.532, 6.611], [5.914, 10.472, 8.009], [7.926, 0.174, 9.557], [1.022, 4.642, 8.5], [4.654, 8.32, 7.547], [5.649, 3.396, 13.993], [8.269, 6.915, 11.878], [7.579, 8.41, 7.838], [7.849, 2.363, 8.277], [5.466, 0.112, 16.464], [9.134, 9.117, 5.765], [5.573, 2.53, 18.147], [1.551, 3.405, 7.588], [7.123, 4.57, 9.769], [1.189, 8.236, 8.99], [9.725, 7.361, 13.978], [9.42, 6.212, 12.875], [5.599, 7.071, 12.035], [7.139, 3.821, 8.357], [3.918, 8.184, 19.998], [9.204, 5.132, 5.394], [1.447, 6.149, 10.934], [6.347, 9.361, 5.732], [3.873, 10.435, 6.134], [1.969, 5.071, 9.752], [6.976, 7.939, 11.679], [7.524, 7.031, 5.651], [6.314, 2.319, 10.518], [0.196, 1.419, 9.453], [2.306, 0.413, 6.276], [2.582, 1.23, 10.47], [7.704, 5.474, 5.989], [7.001, 9.549, 8.832], [0.225, 5.644, 5.782], [2.143, 3.384, 6.046], [7.676, 8.526, 6.212], [5.615, 3.677, 7.828], [6.231, 4.824, 5.582], [2.024, 1.841, 5.543], [4.822, 6.666, 9.671], [7.617, 3.857, 15.725], [0.423, 7.21, 5.326], [0.58, 5.734, 7.376], [1.295, 9.807, 5.611], [1.266, 4.502, 5.217], [0.193, 8.676, 6.051], [4.522, 6.213, 11.19], [6.375, 3.942, 11.044], [7.729, 1.736, 9.821], [0.378, 5.839, 12.109], [4.546, 2.262, 13.65], [5.379, 0.869, 13.547], [2.193, 1.882, 11.977], [9.151, 6.868, 21.948], [3.876, 2.979, 19.969], [7.402, 9.621, 23.722], [5.654, 8.332, 23.342], [2.085, 0.194, 18.271], [2.156, 4.348, 21.758], [3.961, 0.21, 20.1], [3.905, 1.938, 23.78], [7.438, 2.95, 19.785], [7.105, 9.177, 12.748], [2.202, 2.692, 18.091], [9.158, 3.09, 23.346], [0.403, 0.504, 22.247], [5.659, 4.34, 21.761], [0.407, 1.938, 23.775], [0.445, 5.483, 20.08], [0.336, 0.24, 20.097], [7.349, 5.475, 20.048], [9.152, 8.333, 23.34], [9.143, 9.409, 19.594], [3.899, 9.622, 23.716], [7.403, 7.181, 23.768], [9.167, 2.751, 17.954], [2.169, 9.546, 15.11], [3.92, 5.486, 20.128], [9.187, 5.524, 18.193], [7.403, 5.749, 22.242], [7.492, 1.534, 18.277], [5.728, 10.444, 18.077], [0.215, 6.865, 16.302], [5.693, 9.223, 19.696], [0.386, 2.95, 19.803], [2.128, 9.302, 19.654], [3.9, 7.183, 23.768], [3.903, 4.378, 23.714], [2.13, 4.079, 19.632], [0.402, 1.488, 18.307], [0.399, 9.624, 23.712], [3.902, 5.752, 22.242], [7.352, 6.685, 18.335], [7.385, 0.25, 20.027], [7.407, 1.936, 23.783], [3.904, 0.504, 22.254], [0.405, 4.379, 23.709], [3.903, 6.735, 18.562], [5.657, 9.591, 21.763], [2.154, 6.871, 21.944], [5.658, 3.087, 23.348], [2.156, 1.619, 21.96], [7.46, 8.159, 19.809], [5.653, 6.865, 21.952], [0.344, 8.215, 19.747], [2.151, 9.594, 21.758], [9.156, 4.344, 21.758], [2.156, 3.09, 23.344], [5.656, 1.615, 21.966], [3.775, 1.491, 18.525], [5.582, 5.331, 18.071], [9.154, 1.619, 21.962], [7.405, 0.502, 22.255], [2.195, 5.444, 18.125], [7.995, 1.588, 13.786], [5.598, 7.82, 18.129], [2.152, 8.335, 23.337], [6.739, 1.101, 16.147], [5.654, 4.019, 19.639], [0.402, 5.754, 22.236], [7.408, 4.377, 23.716], [9.147, 9.594, 21.761], [9.17, 4.093, 19.611], [0.511, 6.739, 18.337], [0.404, 7.183, 23.764], [5.387, 3.808, 16.254], [5.746, 9.456, 15.375], [9.71, 4.466, 16.201], [1.624, 7.508, 14.608], [7.034, 10.415, 14.219], [8.5, 9.536, 15.168], [9.064, 8.098, 17.845], [3.956, 0.69, 16.509], [9.074, 7.822, 15.822], [4.096, 2.764, 9.717], [1.73, 0.97, 13.193], [8.836, 2.359, 10.832], [0.758, 1.388, 16.189], [2.271, 7.916, 18.111], [2.179, 0.8, 15.184], [7.65, 6.771, 16.147], [9.157, 0.258, 18.106], [7.649, 3.451, 14.007], [4.872, 4.603, 11.141], [7.234, 4.302, 12.282]]}, "structure_after_r2SCAN": {"cell_angstrom": [10.5, 10.5, 29.0], "elements": "O O Si O Si O O O O O Si Si O O O O O O O Si O O Si O O O O O Si O O O O Si O Si O Si O O Si O O O Si O O O Si O Si Si Si Si Si O O O O O O O O O Si Si Si Si O Si O Si O O O Hf O O O O O O O Hf Hf O O O O O Hf Hf O O O O O O Hf Hf O O Hf O Hf O O Hf Hf O Hf Hf O O Hf O Hf O O Hf O O O O O O Hf O Hf O O Hf O O O Hf O Hf Hf O O Hf Hf O Na O Na Na Nb O O O Nb Na O O O O Nb O O Nb O O", "tags": "11101100100001111100010011001010101110101001101101000000001100000111111121221212111222211121221111211111122112211222122221212222112211121122211211111111111111111111", "positions_angstrom": [[9.092, 4.794, 13.682], [10.256, 4.015, 9.334], [1.546, 0.6, 9.383], [2.556, 7.418, 8.687], [10.33, 2.73, 10.334], [3.631, 2.549, 12.25], [2.048, 0.667, 7.86], [3.734, 3.728, 5.926], [1.402, 9.576, 9.818], [0.396, 8.59, 7.642], [4.088, 7.032, 8.336], [5.14, 9.681, 6.807], [4.251, 5.845, 7.249], [0.94, 2.888, 11.502], [6.706, 8.599, 10.161], [3.368, 2.332, 14.767], [0.551, 7.22, 10.069], [2.931, 6.472, 11.58], [7.866, 5.01, 7.537], [4.957, 4.532, 6.611], [5.914, 10.472, 8.009], [7.934, 0.173, 9.544], [1.022, 4.642, 8.5], [4.654, 8.32, 7.547], [5.613, 3.37, 13.956], [8.25, 6.889, 11.834], [7.579, 8.41, 7.838], [7.849, 2.363, 8.277], [5.38, 0.022, 16.419], [9.134, 9.117, 5.765], [5.473, 2.414, 18.116], [1.551, 3.405, 7.588], [7.119, 4.567, 9.767], [1.189, 8.236, 8.99], [9.668, 7.338, 13.957], [9.38, 6.186, 12.868], [5.594, 7.06, 12.025], [7.139, 3.821, 8.357], [3.806, 8.048, 19.969], [9.204, 5.132, 5.394], [1.433, 6.142, 10.941], [6.347, 9.361, 5.732], [3.873, 10.435, 6.134], [1.962, 5.071, 9.747], [6.972, 7.93, 11.667], [7.524, 7.031, 5.651], [6.308, 2.316, 10.501], [0.185, 1.428, 9.426], [2.306, 0.413, 6.276], [2.562, 1.225, 10.469], [7.704, 5.474, 5.989], [7.001, 9.549, 8.832], [0.225, 5.644, 5.782], [2.143, 3.384, 6.046], [7.676, 8.526, 6.212], [5.615, 3.677, 7.828], [6.231, 4.824, 5.582], [2.024, 1.841, 5.543], [4.821, 6.658, 9.664], [7.56, 3.808, 15.715], [0.423, 7.21, 5.326], [0.58, 5.734, 7.376], [1.295, 9.807, 5.611], [1.266, 4.502, 5.217], [0.193, 8.676, 6.051], [4.518, 6.207, 11.186], [6.364, 3.938, 11.041], [7.726, 1.733, 9.822], [0.353, 5.824, 12.095], [4.512, 2.226, 13.646], [5.318, 0.831, 13.51], [2.173, 1.878, 11.981], [9.042, 6.725, 21.913], [3.771, 2.84, 19.945], [7.292, 9.478, 23.686], [5.545, 8.189, 23.307], [1.994, 0.078, 18.232], [2.047, 4.205, 21.723], [3.868, 0.069, 20.05], [3.796, 1.795, 23.745], [7.336, 2.823, 19.764], [7.093, 9.168, 12.707], [2.105, 2.578, 18.06], [9.049, 2.946, 23.311], [0.294, 0.361, 22.212], [5.55, 4.197, 21.726], [0.298, 1.795, 23.74], [0.338, 5.348, 20.037], [0.238, 0.106, 20.052], [7.235, 5.342, 20.005], [9.043, 8.19, 23.305], [9.031, 9.287, 19.568], [3.79, 9.479, 23.681], [7.294, 7.037, 23.733], [9.067, 2.644, 17.925], [2.104, 9.5, 15.026], [3.812, 5.344, 20.083], [9.074, 5.424, 18.166], [7.294, 5.606, 22.206], [7.395, 1.421, 18.273], [5.648, 10.324, 18.019], [0.084, 6.736, 16.282], [5.581, 9.1, 19.66], [0.284, 2.82, 19.773], [2.018, 9.18, 19.619], [3.791, 7.039, 23.732], [3.794, 4.234, 23.678], [2.027, 3.953, 19.602], [0.3, 1.368, 18.284], [0.29, 9.48, 23.677], [3.793, 5.608, 22.206], [7.232, 6.562, 18.308], [7.269, 0.12, 19.99], [7.298, 1.793, 23.748], [3.795, 0.361, 22.219], [0.296, 4.236, 23.674], [3.795, 6.619, 18.537], [5.548, 9.448, 21.728], [2.045, 6.728, 21.909], [5.549, 2.943, 23.313], [2.047, 1.475, 21.924], [7.352, 8.03, 19.772], [5.544, 6.722, 21.916], [0.227, 8.088, 19.704], [2.042, 9.451, 21.723], [9.047, 4.2, 21.723], [2.047, 2.947, 23.309], [5.547, 1.472, 21.931], [3.673, 1.378, 18.506], [5.483, 5.216, 18.039], [9.045, 1.476, 21.927], [7.296, 0.358, 22.22], [2.084, 5.324, 18.088], [7.944, 1.556, 13.776], [5.484, 7.711, 18.096], [2.043, 8.191, 23.302], [6.644, 1.024, 16.094], [5.547, 3.895, 19.61], [0.293, 5.61, 22.201], [7.299, 4.234, 23.681], [9.038, 9.451, 21.726], [9.067, 3.975, 19.58], [0.417, 6.611, 18.317], [0.295, 7.04, 23.728], [5.303, 3.727, 16.238], [5.669, 9.394, 15.305], [9.69, 4.348, 16.202], [1.476, 7.464, 14.639], [7.002, 10.382, 14.22], [8.408, 9.467, 15.156], [8.935, 8.017, 17.797], [3.866, 0.596, 16.46], [8.96, 7.725, 15.83], [4.087, 2.747, 9.819], [1.689, 0.961, 13.173], [8.837, 2.36, 10.821], [0.68, 1.294, 16.148], [2.161, 7.802, 18.075], [2.131, 0.746, 15.174], [7.531, 6.679, 16.09], [9.052, 0.146, 18.08], [7.606, 3.42, 14.006], [4.857, 4.597, 11.111], [7.208, 4.298, 12.276]]}, "run_times": ["melt and quench of 2 cells with the learned potential PET-MAD, 64 runs (164 atoms): 2,143 to 8,063 s each on 4 vCPUs (AMD EPYC, Intel Xeon).", "r²SCAN relaxation, 127 runs (164 atoms): 98 to 1,112 s each on 16 vCPUs (AMD EPYC, Intel Xeon).", "HSE06 single point, 3 runs (164 atoms): 463 to 929 s each on 16 vCPUs (AMD EPYC, Intel Xeon)."]}